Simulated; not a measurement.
{"formula": "SrZrCl6", "space_group": "R-3", "property": "Bader charges", "method": {"name": "r²SCAN+rVV10, with Bader's analysis of the density", "program": "our DFT code", "known_error": "In our tests on over 100 crystals, our DFT code's and VASP's mean charges of an element differed by 0.01 e in the median, and by about 0.3 e at most, in perchlorates, where our DFT code's match a calculation with all the electrons."}, "notes": ["A Bader charge is not an oxidation state: in a salt it's usually smaller, and in an alloy it also counts how the atoms share the space.", "Our own script averages the atoms' charges, and gives any maximum of the density on a bond between two like atoms of a non-metal or metalloid to those atoms.", "The remaining notes are on the crystal's structure and ground state.", "The gap of a halide in r²SCAN+rVV10 is typically 25 to 35% too narrow, by our tests."], "structure": {"cell": {"a": 6.51, "c": 18.296}, "sites": [["Sr", "3a", 0, 0, 0], ["Zr", "3b", 0, 0, 0.5], ["Cl", "18f", 0.0308, 0.3257, 0.4226]], "relaxed_in": "r²SCAN+rVV10", "starting_structure": "a calculated one from the Alexandria database"}, "values": {"mean_charges_e": {"Sr": 1.66, "Zr": 2.47, "Cl": -0.69}, "mean_basin_volumes_Å3": {"Sr": 19.2, "Zr": 11.6, "Cl": 32.1}}, "ground_state": {"method": "r²SCAN+rVV10", "program": "our DFT code", "energy_above_hull_meV_per_atom": 17, "magnetic_order": "none"}, "run_times": {"this_property": ["Our DFT code, r²SCAN+rVV10 single point with Bader charges (8 atoms, 200 k-points): 30 s on 4 vCPUs (Intel Xeon)."]}}